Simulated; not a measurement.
{"formula": "C14H8Cu2N6O", "space_group": "C2/c", "property": "point defect", "of": {"defect": "N vacancy", "site": ["N", "8f", 0.1337, 0.1781, 0.1306]}, "method": {"name": "DD-RSH-CAM supercell at one k-point, with the atoms held where r²SCAN+rVV10 left them after a search in PBEsol, and corrected for its size", "program": "VASP 6.6.1, with our DFT code for the band gap and the permittivities, and pydefect 0.10.1 for the correction", "known_error": "Seven anion vacancies' levels were 0.2 eV from measured ones on average."}, "notes": ["Charges from +3 to −1 were calculated, in a supercell of 124 atoms whose images lie 9.6 Å apart. There, at one mean-value k-point, away from Γ, VASP relaxed 13 defect structures with PBEsol, and then, with r²SCAN+rVV10, the best at each charge that the defect held. A relaxation stops, often at its first step in the second functional, once it is predicted to gain under 4 meV more in the first or 8 meV in the second, and that gain is counted. One that runs out of steps may have up to 50 meV left. The size correction (after Kumagai and Oba) uses a static permittivity of 3.7 to 4.9 by axis. Of three sites it is on the one that is lowest at a charge of +1, by 0.20 and 2.83 eV in PBEsol. Its other charges were started only there, and on another site its levels may differ.", "Only the nearest neighbours are listed, so longer bonds may be left out.", "The remaining notes are on the crystal's structure and ground state.", "r²SCAN+rVV10 puts Cu's and Ag's filled d levels too high, so such a compound's gap is typically 0.6 to 1.1 eV too narrow, and can close."], "caution": "Some of these results are doubtful; see the notes after them.", "structure": {"cell": {"a": 9.617, "b": 15.542, "c": 9.269, "beta": 108.59}, "sites": [["Cu", "8f", 0.2116, 0.0508, 0.1653], ["C", "8f", 0.0065, 0.2029, 0.4224], ["C", "8f", 0.0482, 0.289, 0.4387], ["C", "8f", 0.0583, 0.3527, 0.1047], ["C", "8f", 0.1155, 0.2908, 0.7831], ["C", "8f", 0.2055, 0.004, 0.4858], ["C", "8f", 0.2043, 0.3282, 0.1619], ["C", "8f", 0.2361, 0.2408, 0.1701], ["O", "4e", 0, 0.7636, 0.25], ["N", "8f", 0.0754, 0.3713, 0.7713], ["N", "8f", 0.1337, 0.1781, 0.1306], ["N", "8f", 0.2067, 0.026, 0.3654], ["H", "8f", 0.0287, 0.4203, 0.0939], ["H", "8f", 0.0862, 0.1511, 0.4526], ["H", "8f", 0.163, 0.3066, 0.4843], ["H", "8f", 0.209, 0.1244, 0.8036]], "relaxed_in": "r²SCAN+rVV10", "starting_structure": "a measured one from the Crystallography Open Database"}, "values": {"host_band_gap_eV": 3.68, "stable_charges": [0, -1], "transition_levels": [{"charges": "0/-1", "above_valence_band_eV": null, "below_conduction_band_eV": null}]}, "ground_state": {"method": "r²SCAN+rVV10", "program": "our DFT code", "energy_above_hull_meV_per_atom": 292, "magnetic_order": "none"}, "notes_on_the_results": {"notes": ["VASP then ran DD-RSH-CAM on two of the defect's structures and on the perfect cell, with the atoms held. Those are the states that were stable in r²SCAN or might become so, and the hybrid hasn't tested any other charge. The valence-band top is the perfect cell's highest level, moved by r²SCAN's step from its k-point to the true top, and the gap of 3.7 eV is DD-RSH-CAM's by our DFT code. DD-RSH-CAM's share of exact exchange falls from 100% at short range to 26% at long range, which is the inverse of the crystal's electronic permittivity, and is half way between at 0.4 Å. In our tests DD-RSH-CAM gives Cu₂O its measured gap, but makes those of CuCl, CuBr and CuI 0.5 to 0.8 eV too wide.", "A carrier that is widely spread in r²SCAN isn't shown to be localised in the hybrid. In so small a cell its exchange with itself and the size correction then make its level too deep, so that isn't settled. In our tests such acceptors came out 0.15 to 0.35 eV deeper than measured.", "As the Fermi level rises through the gap, the defect's charge goes from 0 to −1. (0/−1) isn't settled, and came out 2.30 eV above the valence-band top and 1.38 eV below the conduction-band bottom. No positive state was found to be stable in the gap.", "Counting from the valence-band top, the study from r²SCAN+rVV10's energies, in HSE06's gap of 1.8 eV, has (0/−1) at 0.36 eV. That puts (0/−1) 1.49 eV below HSE06's conduction-band bottom.", "At a charge of 0, with one unpaired electron and 62% of the atoms' spin on three C, one H atom nearby moves 1.5 Å towards the site, and then has 1 C at 1.09 Å, while one other H atom moves 0.8 Å towards the site, and two C have formed a bond of 1.46 Å. At a charge of −1, one H atom nearby moves 1.5 Å towards the site, and then has 1 C at 1.09 Å, while one other H atom moves 0.8 Å towards the site, and two C have formed a bond of 1.44 Å.", "At a charge of 0, DD-RSH-CAM leaves a force of 2.2 eV/Å, net of any in the perfect cell, on an atom, so that state might gain up to some tenths of an eV by relaxing.", "The remaining notes are on the crystal's structure and ground state.", "Its volume ends 5% smaller than in the measured structure from which it began. The calculation leaves out thermal and zero-point expansion."]}, "run_times": {"this_property": ["Our DFT code, r²SCAN DFPT permittivity and Born charges with their ground state (62 atoms, 32 k-points, further k-points of its own for the field's response): 92 s on 16 vCPUs (Intel Xeon).", "Our DFT code, RPA@r²SCAN dielectric matrix at one q-point with its ground state (62 atoms, 1 k-point, 2,739 empty bands, 100 eV screening cutoff): 2.2 min on 16 vCPUs (Intel Xeon).", "Our DFT code, DD-RSH-CAM single point (62 atoms, 3×3×3 k-mesh): 3.5 min on 32 vCPUs (AMD EPYC).", "Our DFT code, DD-RSH-CAM's screened stand-in single point with band energies (62 atoms, 3×3×3 k-mesh, bands at 4 k-points): 10 min on 32 vCPUs (Intel Xeon).", "Our DFT code, r²SCAN single point, 2 runs (62 atoms): 11 s (18 k-points) and 20 s (4×4×4 k-mesh) on 16 vCPUs (AMD EPYC).", "Our DFT code, r²SCAN single point with band energies, 4 runs (62 atoms): from 13 s (30 k-points, bands at 4 k-points) to 33 s (32 k-points, bands at 78 k-points) on 16 vCPUs (AMD EPYC), summing to 87 s.", "Our DFT code, HSE06 single point with band energies (62 atoms, 3×3×3 k-mesh, bands at 4 k-points): 6.1 min on 32 vCPUs (Intel Xeon).", "Our DFT code, r²SCAN DFPT Γ-point phonons, permittivity and Born charges with their ground state (62 atoms, 32 k-points, further k-points of its own for the field's response): 7.9 min on 16 vCPUs (Intel Xeon).", "pydefect, finite-size charge corrections, 13 runs: 2 to 4 s each on 4 vCPUs (AMD EPYC), summing to 39 s.", "Its runs, timed or not, include those on the perfect crystal, and the semilocal search for the defect's structures."]}}